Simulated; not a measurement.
{"formula": "CaMg2Al2N4", "space_group": "Cm", "property": "band gap under pressure", "method": {"name": "r²SCAN, from cells of slightly less and more volume with the shape and atoms relaxed, at 0 K", "program": "dft", "known_error": "In our tests of r²SCAN on nine mostly stiff crystals without moments, the gap's dE/d ln V was on average 1.0 eV from the measured one and its dE/dP 7 meV per GPa, though a soft crystal's error per GPa can be many times that."}, "notes": ["The remaining notes are on the crystal's structure and ground state.", "The gap in r²SCAN is typically 20 to 30% too narrow, by our tests."], "caution": "The crystal's structure or ground state is in some doubt; see the notes after the results.", "structure": {"cell": {"a": 11.291, "b": 3.264, "c": 8.027, "beta": 133.36}, "sites": [["Ca", "2a", 0, 0, 0], ["Mg", "2a", 0.1978, 0, 0.8375], ["Mg", "2a", 0.6685, 0, 0.4817], ["Al", "2a", 0.412, 0, 0.6134], ["Al", "2a", 0.8458, 0, 0.2077], ["N", "2a", 0.2853, 0, 0.6865], ["N", "2a", 0.4304, 0, 0.1884], ["N", "2a", 0.6258, 0, 0.9077], ["N", "2a", 0.8577, 0, 0.4523]], "relaxed_in": "r²SCAN", "starting_structure": "a calculated one, made by putting other elements into a structure from the Materials Project or the Crystallography Open Database and relaxing it with the learned potential PET-OMat"}, "values": {"gap_slope_with_pressure_meV_per_GPa": 40.6, "gap_slope_with_log_volume_eV": -5.63, "least_direct_gap_slope_with_log_volume_eV": -5.87, "hydrostatic_bulk_modulus_GPa": 139}, "ground_state": {"method": "r²SCAN", "program": "dft", "energy_above_hull_meV_per_atom": 8, "band_gap_eV": 2.81, "magnetic_order": "none"}, "notes_on_the_results": {"notes": ["With 2% less and more volume (steps of 0.02 in ln V), and the shape and atoms relaxed, the pressure changes by +2.88 and −2.67 GPa, which is a bulk modulus of 139 GPa. Each 1% of volume changes a by 0.34%, b by 0.31% and c by 0.31%, and the angles too.", "The r²SCAN gap changes by +113 meV when squeezed and by −112 meV when stretched, so dE/d ln V is −5.63 eV and dE/dP is 40.6 meV per GPa.", "The least direct gap changes by +118 meV when squeezed and by −117 meV when stretched, so its dE/d ln V is −5.87 eV and its dE/dP is 42.3 meV per GPa.", "The remaining notes are on the crystal's structure and ground state.", "The crystal lies 8 meV per atom above another structure of this formula, one from our own calculations in space group P4/m."]}, "run_times": {"this_property": ["r²SCAN relaxation in a fixed cell, 9 runs (9 atoms, 375 k-points): from 9 s (4 steps) to 27 s (5 steps) on 16 vCPUs, summing to 2.4 min.", "r²SCAN single point with band energies, 3 runs (9 atoms, 81 k-points): from 10 s to 12 s (both of those: bands at 85 k-points) on 4 vCPUs (AMD EPYC), summing to 33 s.", "Together these used 40 vCPU-minutes."]}}